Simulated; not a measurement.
{"formula": "Pd8Zn2Si", "space_group": "Immm", "property": "electric field gradients and quadrupole couplings", "method": {"name": "r²SCAN", "program": "our DFT code", "known_error": "In our tests on 74 crystals, 83 quadrupole couplings of various elements lay typically 10% from the measured ones, and within 25% four times in five, though small ones can be far off."}, "notes": ["The gradients are for atoms at rest. Vzz is the tensor's principal value of largest size. A coupling is the size of eQVzz/h, for the isotope's tabulated quadrupole moment Q (Stone, IAEA, INDC(NDS)-0833, 2021). A site's number counts its element's sites in the structure's order."], "caution": "Some of these results are doubtful; see the notes after them.", "structure": {"cell": {"a": 4.379, "b": 5.686, "c": 13.057}, "sites": [["Pd", "4g", 0, 0.2551, 0], ["Pd", "4i", 0, 0, 0.1808], ["Pd", "8l", 0, 0.2397, 0.3613], ["Zn", "4j", 0.5, 0, 0.3143], ["Si", "2b", 0, 0.5, 0.5]], "relaxed_in": "r²SCAN", "starting_structure": "a calculated one from the Alexandria database"}, "values": {"sites": {"Pd1": {"Vzz_1e21_V_per_m2": -1.97, "asymmetry": 0.57, "isotope": "105Pd", "quadrupole_coupling_size_MHz": 31.5, "highest_NQR_line_MHz": 8.94}, "Pd2": {"Vzz_1e21_V_per_m2": 2.0, "asymmetry": 0.58, "isotope": "105Pd", "quadrupole_coupling_size_MHz": 32.0, "highest_NQR_line_MHz": 9.07}, "Pd3": {"Vzz_1e21_V_per_m2": 3.54, "asymmetry": 0.15, "isotope": "105Pd", "quadrupole_coupling_size_MHz": 56.5, "highest_NQR_line_MHz": 16.9}, "Zn": {"Vzz_1e21_V_per_m2": -1.03, "asymmetry": 0.13, "Vzz_axis": "along a", "isotope": "67Zn", "quadrupole_coupling_size_MHz": 3.03, "highest_NQR_line_MHz": 0.906}, "Si": {"Vzz_1e21_V_per_m2": 3.97, "asymmetry": 0.24}}}, "ground_state": {"method": "r²SCAN", "program": "our DFT code", "energy_above_hull_meV_per_atom": 64, "magnetic_order": "none"}, "notes_on_the_results": {"notes": ["The gradient at Pd1, Pd2 and Pd3 is what is left of large parts that cancel. In our repeats of gradients over 0.3 × 10²¹ V/m² that passed our other checks, our DFT code's and VASP's sizes differed by over a quarter at 3 of 36 sites of Pd and 12 of 55 of Pt.", "At Pd1, Pd2, Pd3 and Si, a coarser mesh of k-points may change the gradient by up to a quarter, or by 0.04 × 10²¹ V/m² where it is small."]}, "run_times": {"this_property": ["Our DFT code, r²SCAN single point with electric field gradients (11 atoms, 1,125 k-points): 24 s on 16 vCPUs (Intel Xeon).", "Our DFT code, r²SCAN single point with electric field gradients (11 atoms, 540 k-points): 16 s on 4 vCPUs (AMD EPYC).", "Together these used 7.5 vCPU-minutes."]}}